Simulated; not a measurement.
{"formula": "ZrPd3", "space_group": "P6_3/mmc", "property": "pair of antisites", "of": {"defect": "Pd and Zr on each other's sites", "charge": 0}, "method": {"name": "r²SCAN supercell, relaxed in a fixed cell", "program": "dft", "known_error": "It wasn't checked against measurement; in our tests larger cells changed it by up to 0.52 eV, and may change it by more where the two atoms aren't neighbours or leave their sites."}, "notes": ["Two nearby atoms of unlike elements, from among Pd and Zr, were exchanged in a supercell of 48 atoms that repeats every 9.3 Å, and all atoms were relaxed in the fixed cell.", "An element's sites are numbered in the order in which the structure lists them."], "structure": {"cell": {"a": 5.643, "c": 9.282}, "sites": [["Zr", "2a", 0, 0, 0], ["Zr", "2c", "1/3", "2/3", 0.25], ["Pd", "6g", 0.5, 0, 0], ["Pd", "6h", 0.8304, 0.6608, 0.25]], "relaxed_in": "r²SCAN", "starting_structure": "a measured one from the Crystallography Open Database"}, "values": {"energy_to_exchange_two_nearby_atoms_eV": 2.83}, "ground_state": {"method": "r²SCAN", "program": "dft", "energy_above_hull_meV_per_atom": 0, "magnetic_order": "none"}, "notes_on_the_results": {"notes": ["The cheapest pair is Pd2–Zr2 (2.82 Å), whose exchange takes 2.83 eV.", "The mean distance to the atoms that were nearest to each site goes from 2.83 to 2.88 Å with Zr on Pd2's site (3 Zr and 9 Pd, which end at 2.49 to 3.29 Å) and from 2.83 to 2.83 Å with Pd on Zr2's site (11 Pd and 1 Zr, which end at 2.49 to 2.89 Å). Those atoms are each site's nearest before the swap, and needn't be so afterwards.", "The final run's finer k-points lowered the swap's energy by 0.08 eV, which is included. A learned potential (PET-OMat) gave DFT its first guesses, and found no other low minimum by pushing the atoms around this pair, leaving aside any in which it goes back. Also relaxed: Pd1–Zr2 (2.84 Å), 0.29 eV higher; Pd2–Zr1 (2.85 Å), 0.72 eV higher; Pd1–Zr1 (2.82 Å), 0.72 eV higher. That comparison is only on the relaxation's coarser k-points."]}, "run_times": {"this_property": ["The learned potential PET-OMat, relaxations of a supercell with an antisite pair (48 atoms, 4 defect positions): 26 s on 16 vCPUs (AMD EPYC).", "r²SCAN relaxation in a fixed cell, 5 runs (48 atoms, 3×3×3 k-mesh): from 37 s (4 steps) to 58 s (5 steps) on 16 vCPUs (AMD EPYC), summing to 3.9 min.", "r²SCAN single point, 10 runs: from 16 s (16 atoms, 756 k-points) to 2.7 min (48 atoms, 252 k-points) on 16 vCPUs (AMD EPYC), summing to 13 min.", "r²SCAN single point (16 atoms, 81 k-points): 14 s on 4 vCPUs (AMD EPYC).", "Together these used 4.7 vCPU-hours.", "Its runs, timed or not, include those on the perfect crystal."]}}